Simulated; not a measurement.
{"formula": "Y2Cr4Ge3C3", "space_group": "C2/c", "property": "electric field gradients and quadrupole couplings", "method": {"name": "r²SCAN", "program": "dft", "known_error": "In our tests on 74 crystals, none a known magnet or with a U, 83 quadrupole couplings lay typically 10% from the measured ones, but small ones can be far off, and in four salts with nearly degenerate d orbitals Fe's Mössbauer splittings were mostly 1.6 to 3 times too large."}, "notes": ["The gradients are for atoms at rest. Vzz is the tensor's principal value of largest size. A coupling is the size of eQVzz/h, for the isotope's tabulated quadrupole moment Q (Stone, IAEA, INDC(NDS)-0833, 2021). A site's number counts its element's sites in the structure's order.", "The gradients are those of the magnetic state, whose order, uneven filling of the orbitals or slight distortion can give a site a gradient or an asymmetry that the structure's symmetry forbids. Where it makes a site's atoms differ, the largest is given. An NQR line leaves out the hyperfine field of that order, which would split it.", "The remaining notes are on the crystal's structure and ground state.", "r²SCAN puts the magnetic metals Cr, Fe and Co too low in energy beside many of their compounds, so one that has been made can seem unstable, most of all where that element is among its competing phases.", "r²SCAN can give a metal moments that are too large, or that the real one lacks, and can choose the wrong order."], "caution": "Some of these results are doubtful; see the notes after them.", "structure": {"cell": {"a": 9.387, "b": 5.417, "c": 13.329, "beta": 103.23}, "sites": [["Y", "8f", 0.0409, 0.0789, 0.8841], ["Cr", "8f", 0.1083, 0.4065, 0.0763], ["Cr", "8f", 0.23, 0.4226, 0.4239], ["Ge", "4e", 0, 0.4377, 0.25], ["Ge", "8f", 0.2413, 0.1591, 0.2506], ["C", "4c", 0.25, 0.25, 0], ["C", "8f", 0.09, 0.2697, 0.5001]], "relaxed_in": "r²SCAN", "starting_structure": "a calculated one from the Open Quantum Materials Database"}, "values": {"sites": {"Y": {"Vzz_1e21_V_per_m2": -1.89, "asymmetry": 0.09}, "Cr1": {"Vzz_1e21_V_per_m2": -2.14, "asymmetry": 0.46, "Vzz_axis": "at 18° to its shortest bond (to C)", "isotope": "53Cr", "quadrupole_coupling_size_MHz": 7.77, "highest_NQR_line_MHz": 4.02}, "Cr2": {"Vzz_1e21_V_per_m2": -2.05, "asymmetry": 0.57, "Vzz_axis": "at 16° to its shortest bond (to C)", "isotope": "53Cr", "quadrupole_coupling_size_MHz": 7.43, "highest_NQR_line_MHz": 3.91}, "Ge1": {"Vzz_1e21_V_per_m2": -11.2, "asymmetry": 0.68, "isotope": "73Ge", "quadrupole_coupling_size_MHz": 53.0, "highest_NQR_line_MHz": 8.49}, "Ge2": {"Vzz_1e21_V_per_m2": -11.6, "asymmetry": 0.59, "isotope": "73Ge", "quadrupole_coupling_size_MHz": 55.1, "highest_NQR_line_MHz": 8.92}, "C1": {"Vzz_1e21_V_per_m2": -0.37, "asymmetry": 0.49}, "C2": {"Vzz_1e21_V_per_m2": 0.44, "asymmetry": 0.42}}}, "ground_state": {"method": "r²SCAN", "program": "dft", "energy_above_hull_meV_per_atom": 28, "magnetic_order": "antiferromagnetic"}, "notes_on_the_results": {"notes": ["By Löwdin's projections, Cr1's d orbitals hold 4.99 electrons, and dxy + dx²−y² − (dxz + dyz)/2 − dz² is −0.10, with z along the axis of Vzz; Cr2's d orbitals hold 4.99 electrons, and dxy + dx²−y² − (dxz + dyz)/2 − dz² is −0.09, with z along the axis of Vzz. These counts move charge from anions to cations, so they compare only between sites with like neighbours, and to about 0.03 electron. A positive imbalance makes Vzz more positive, but uneven p orbitals, which aren't counted, often outweigh it.", "At Y, Ge1, Ge2, C1 and C2, a coarser mesh of k-points may change the gradient by up to a quarter, or by 0.04 × 10²¹ V/m² where it is small."]}, "run_times": {"this_property": ["r²SCAN single point with electric field gradients, 2 runs (24 atoms, spin-polarised): 1.9 min (288 k-points) and 4.2 min (576 k-points) on 16 vCPUs (AMD EPYC).", "r²SCAN single point (24 atoms, 288 k-points, spin-polarised): 4.3 min on 16 vCPUs (Intel Xeon).", "Together these used 2.8 vCPU-hours."]}}